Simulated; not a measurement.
{"formula": "HgPdRh2O6", "space_group": "Cmmm", "property": "plasma frequency and Fermi velocity", "method": {"name": "r²SCAN", "program": "The DFT code and BoltzTraP2 26.3.1", "known_error": "In our tests on 28 metals, its plasma frequencies missed the measured ones by 13% in the median and were mostly too high, most of all in the magnets Fe and FeSn, at 1.7 and 2.6 times the measured."}, "notes": ["BoltzTraP2 interpolated the bands from 300 irreducible k-points. The sums over the Fermi surface are at 300 K, without spin–orbit coupling. The plasma frequency is Drude's, unscreened. All electrons are taken to have one mean free path λ, which isn't calculated. Correlations that make electrons heavier are left out.", "These are the figures of the magnetic order that is given, and can change much with that order.", "The remaining notes are on the crystal's structure and ground state.", "Without a U, r²SCAN can turn an insulating oxide or halide with moments into a metal.", "The magnetic orders were compared without spin–orbit coupling, which is strong on Rh, and can change which is lowest.", "r²SCAN can give a metal moments that are too large, or that the real one lacks, and can choose the wrong order."], "structure": {"cell": {"a": 7.184, "b": 10.483, "c": 3.064}, "sites": [["Hg", "2a", 0, 0, 0], ["Pd", "2b", 0.5, 0, 0], ["Rh", "4f", 0.25, 0.25, 0.5], ["O", "4j", 0, 0.1814, 0.5], ["O", "8p", 0.2033, 0.3703, 0]], "relaxed_in": "r²SCAN", "starting_structure": "a calculated one from the Open Quantum Materials Database"}, "values": {"plasma_frequency_eV": 2.43, "rms_fermi_velocity_1e5_m_per_s": 2.46, "resistivity_times_mean_free_path_1e-16_ohm_m2": 22.6, "lowest_plasma_frequency_eV": 1.45, "highest_plasma_frequency_eV": 3.19, "resistivity_times_mean_free_path_along_best_axis_1e-16_ohm_m2": 13.2, "resistivity_times_mean_free_path_along_worst_axis_1e-16_ohm_m2": 48.4, "spin_polarisation_of_current_percent": -18}, "ground_state": {"method": "r²SCAN", "program": "dft", "energy_above_hull_meV_per_atom": 13, "magnetic_order": "ferromagnetic"}, "notes_on_the_results": {"notes": ["The plasma frequency is 3.19 eV along a, 2.31 along c and 1.45 along b, with a root mean square of 2.43.", "The resistivity times λ is 13.2 × 10⁻¹⁶ Ω m² along a, 27.3 along c and 48.4 along b, with a harmonic mean of 22.6.", "The mean plasma frequency is 1.56 eV for the majority spin and 1.86 eV for the minority spin, which add in squares. In these sums the two spins have 0.12 and 0.31 states per eV and atom, with root-mean-square velocities of 3.03 and 2.21 × 10⁵ m/s. With one relaxation time, the current's spin polarisation is 18%, in favour of the minority spin."]}, "run_times": {"this_property": ["r²SCAN single point with band energies, 3 runs (10 atoms, 768 k-points, spin-polarised): from 24 s (bands at 320 k-points) to 36 s (bands at 300 k-points) on 16 vCPUs (Intel Xeon), summing to 91 s.", "BoltzTraP2, band interpolation and Boltzmann transport, 2 runs (10 atoms, 9 bands): 4 s (120 irreducible k-points) and 4 s (300 irreducible k-points) on 4 vCPUs (AMD EPYC).", "Together these used 25 vCPU-minutes."]}}